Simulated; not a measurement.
{"material": "HfO2 with Ho on 12.5% of the cation sites and compensating vacancies on 3.12% of the O sites, stress-free", "wanted": "its permittivity, stiffness and piezoelectric constants", "series": ["HfO2 with 4 X on cation sites and 2 anion vacancies, in a cell of 32 formula units, stress-free: the element X changes", "Fluorite oxides with 4 Ho on cation sites and 2 anion vacancies, in a cell of 32 formula units, stress-free: the host changes", "HfO2 with 2n Ho on cation sites and n anion vacancies, in a cell of 32 formula units, stress-free: the number n changes"], "method": "Plane-wave PAW DFT in our DFT code, at 0 K, in a neutral periodic cell of 32 formula units, Hf28Ho4O62, with a smooth cutoff centred at 570 eV (510 in HSE06). Structures were searched with the learned potential PET-MAD, and relaxed on the forces of r²SCAN+rVV10. The cations are in one fixed quasi-random arrangement. Vacancies and guest anions are on the lowest sites that a search of each stress-free phase found. The search for the tetragonal phase leans against forms in which Hf and Zr lose their eighth bond, so such a form can lie lower. The cell's edges are relaxed and its angles held, but for the monoclinic one. The 4f shell of Ho is held in the core. Values in r²SCAN, PBEsol, LDA and HSE06 are each relaxed again in that functional, on its own lattice. Gaps are between the last filled and the first empty level on four k-points that include Γ, after a search for lower electronic states. Optical permittivities and Born charges are by perturbation theory, on k-points that our DFT code refines. The ions' harmonic response, the stiffness and the Berry phases are by finite differences on the k-point (¼, ¼, ¼), and in HSE06 on those four points.", "definitions": "Permittivities are relative and at fixed strain, stiffnesses are at fixed field, and piezoelectric constants are the proper ones. All are those of one domain, with no part from moving walls, hopping defects or a change of phase. Axes 1, 2 and 3 are x, y and z, which lie along or near each cell's a, b and c. In the polar phase a is the long axis, and c points along the polarisation as counted from the fluorite structure. The tetragonal phase has a cell like the fluorite's, and its fourfold axis is that of its largest shift, which is usually a. d33f is along c, with the plane across it clamped. A mean is a third of the trace. The effective polar frequency is that at which one vibration with all the Born charges' strength would give the ions' part of the permittivity. The shifts are means along axis 3, for a field or a strain along it, and linearity is tested only there. Coordinations are Hoppe's effective ones.", "known_errors": ["Mean errors of r²SCAN+rVV10 against measurements at room temperature, with marks that were set beforehand: monoclinic and polar fluorites' static permittivity, 17% on 4 values (mark 25%); bulk yttria-stabilised zirconia's static permittivity, 21% on 4 values (mark 20%) and 44% on 1 change with doping, which misses; doped tetragonal and cubic films' static permittivity, 41% on 6 values (mark 25%), which misses; yttria-stabilised zirconia's optical permittivity, 9% on 1 value (mark 10%).", "For HfO2 and its alloys alone, the sizes were off by these amounts: static permittivity −31 to +145% (8 values).", "For ZrO2 and its alloys alone, the sizes were off by these amounts: static permittivity −11 to +27% (6 values); optical permittivity +9% (1 value).", "Laboratories differ by up to about half on these permittivities. Stiffnesses, piezoelectric constants, strained films and uncompensated vacancies weren't checked against measurements.", "Against denser k-meshes, in one or two doped cells, the semilocal permittivities, stiffnesses and e33 moved by 0.2% at most, and the shears' e by under 2%, but the one k-point splits tetragonal HfO2's two equal principal values by up to 6%.", "In 16 polar cells VASP, along our DFT code's patterns of shifts, differed on average by 2.9% in the ions' part of ε33, 3.7% in e33 and 0.6% in C33.", "In 3 doped hafnias, the standard deviation between two or three quasi-random arrangements was 0 to 2% in the monoclinic phase's mean static permittivity, 1 to 5% in the polar one's, 18 to 39% in the tetragonal one's and 7 to 43% in e33.", "In 5 doped zirconias, the standard deviation between two or three quasi-random arrangements was 0 to 1% in the monoclinic phase's mean static permittivity, 1 to 10% in the polar one's, 2 to 7% in the tetragonal one's and 3 to 32% in e33."], "doubts": ["Some of these results are doubtful; see the notes after them."], "phases": {"polar orthorhombic (Pca2₁)": {"mean_static_permittivity": {"r²SCAN+rVV10": 21.9, "r²SCAN": 22.2, "PBEsol": 23.5, "LDA": 22.6, "HSE06": 21.7}, "static_permittivity_11_22_33": {"r²SCAN+rVV10": [19.1, 22.0, 24.7], "r²SCAN": [19.4, 22.8, 24.4], "PBEsol": [20.3, 23.8, 26.4], "LDA": [19.7, 23.0, 25.2], "HSE06": [18.8, 21.9, 24.4]}, "mean_optical_permittivity": {"r²SCAN+rVV10": 4.61, "r²SCAN": 4.58, "PBEsol": 4.99, "LDA": 5.01, "HSE06": 4.3}, "e33_C_per_m2": {"r²SCAN+rVV10": -0.73, "r²SCAN": -0.68, "PBEsol": -0.62, "LDA": -0.8, "HSE06": -0.62}, "e31_C_per_m2": {"r²SCAN+rVV10": -0.1, "r²SCAN": -0.61, "PBEsol": 0.04, "LDA": 0.27, "HSE06": -0.51}, "e32_C_per_m2": {"r²SCAN+rVV10": -1.06, "r²SCAN": -1.05, "PBEsol": -0.99, "LDA": -0.98, "HSE06": -0.97}, "e15_C_per_m2": {"r²SCAN+rVV10": 0.24, "r²SCAN": 0.09, "PBEsol": 0.27, "LDA": 0.33, "HSE06": 0.1}, "e24_C_per_m2": {"r²SCAN+rVV10": 0.66, "r²SCAN": 0.63, "PBEsol": 0.7, "LDA": 0.79, "HSE06": 0.58}, "d33_pm_per_V": {"r²SCAN+rVV10": -1.2, "r²SCAN": -0.8, "PBEsol": -1.0, "LDA": -1.8, "HSE06": -0.7}, "d31_pm_per_V": {"r²SCAN+rVV10": 2.3, "r²SCAN": -0.1, "PBEsol": 3.1, "LDA": 3.3, "HSE06": 0.1}, "d32_pm_per_V": {"r²SCAN+rVV10": -3.3, "r²SCAN": -2.4, "PBEsol": -3.5, "LDA": -3.2, "HSE06": -2.3}, "d15_pm_per_V": {"r²SCAN+rVV10": 4.5, "r²SCAN": 1.6, "PBEsol": 5.6, "LDA": 5.4, "HSE06": 1.9}, "d24_pm_per_V": {"r²SCAN+rVV10": 8.3, "r²SCAN": 8.0, "PBEsol": 9.5, "LDA": 10.6, "HSE06": 7.3}, "d33f_pm_per_V": {"r²SCAN+rVV10": -1.62, "r²SCAN": -1.63, "PBEsol": -1.35, "LDA": -1.84, "HSE06": -1.39}, "C11_C22_C33_GPa": {"r²SCAN+rVV10": [348, 388, 391], "r²SCAN": [339, 383, 388], "PBEsol": [329, 371, 374], "LDA": [362, 396, 398], "HSE06": [327, 388, 392]}, "C23_C13_C12_GPa": {"r²SCAN+rVV10": [134, 117, 151], "r²SCAN": [131, 110, 141], "PBEsol": [130, 113, 144], "LDA": [142, 132, 161], "HSE06": [130, 103, 136]}, "C44_C55_C66_GPa": {"r²SCAN+rVV10": [80, 61, 107], "r²SCAN": [79, 62, 104], "PBEsol": [74, 55, 100], "LDA": [76, 66, 105], "HSE06": [80, 59, 103]}, "Hill_bulk_and_shear_moduli_GPa": {"r²SCAN+rVV10": [213, 94], "r²SCAN": [207, 94], "PBEsol": [203, 87], "LDA": [224, 94], "HSE06": [203, 93]}, "gap_eV": {"r²SCAN+rVV10": 4.26, "r²SCAN": 4.32, "PBEsol": 3.82, "LDA": 3.82, "HSE06": 5.43}, "lattice_constants_A": {"r²SCAN+rVV10": [5.244, 5.056, 5.107], "r²SCAN": [5.262, 5.068, 5.122], "PBEsol": [5.24, 5.055, 5.104], "LDA": [5.188, 5.015, 5.06], "HSE06": [5.26, 5.073, 5.124]}, "what_explains_them_in_r²SCAN+rVV10": {"volume_per_cation_site_A3": 33.86, "density_g_per_cm3": 10.192, "by_element": {"Ho": {"coordination": 6.8, "bond_A": 2.286, "bader_charge_e": 2.21, "mean_born_charge_e": 3.93, "shift_against_O_pm_per_MV_per_cm": 0.97, "shift_against_O_pm_per_percent_of_strain": -1.13}, "Hf": {"coordination": 6.5, "bond_A": 2.124, "bader_charge_e": 2.72, "mean_born_charge_e": 5.14, "shift_against_O_pm_per_MV_per_cm": 0.89, "shift_against_O_pm_per_percent_of_strain": -0.59}, "O": {"coordination": 3.4, "bond_A": 2.137, "bader_charge_e": -1.37, "mean_born_charge_e": -2.57}}, "largest_shear_stress_that_the_held_shape_leaves_GPa": 0.9, "anions'_mean_polar_shift_A": 0.243, "vacancies'_and_guest_anions'_sites": [{"what": "anion vacancy", "bonded_sites": ["Hf", "Hf", "Ho"], "nearest_dopant_A": 2.0, "nearest_vacancy_A": 5.8}, {"what": "anion vacancy", "bonded_sites": ["Hf", "Hf", "Hf"], "nearest_dopant_A": 3.4, "nearest_vacancy_A": 5.8}], "effective_polar_frequency_per_cm": 290, "ions'_part_of_the_permittivity_33": {"linear": 20.1, "between fields of ±1 MV/cm": 20.1}, "with_the_ions_clamped": {"e33_C_per_m2": 0.5, "C33_GPa": 434}, "ions'_part_of_e33_C_per_m2": {"linear": -1.22, "between strains of ±0.5%": -1.23}}}, "tetragonal (P4₂/nmc)": {"mean_static_permittivity": {"r²SCAN+rVV10": 32.7, "r²SCAN": 35.3, "PBEsol": 30.2, "LDA": 31.8, "HSE06": 35.5}, "static_permittivity's_principal_values": {"r²SCAN+rVV10": [28.9, 31.8, 37.5], "r²SCAN": [30.0, 31.8, 44.3], "PBEsol": [28.0, 30.4, 32.1], "LDA": [29.3, 31.1, 34.8], "HSE06": [28.9, 30.3, 47.4]}, "mean_optical_permittivity": {"r²SCAN+rVV10": 4.65, "r²SCAN": 4.63, "PBEsol": 5.04, "LDA": 5.07, "HSE06": 4.35}, "gap_eV": {"r²SCAN+rVV10": 4.84, "r²SCAN": 4.83, "PBEsol": 4.33, "LDA": 4.27, "HSE06": 5.97}, "lattice_constants_A": {"r²SCAN+rVV10": [5.103, 5.105, 5.125], "r²SCAN": [5.116, 5.119, 5.142], "PBEsol": [5.1, 5.098, 5.125], "LDA": [5.053, 5.055, 5.07], "HSE06": [5.116, 5.12, 5.137]}, "share_of_Hf_and_Zr_with_eight_bonds_of_those_that_vacancies_allow": {"r²SCAN+rVV10": 0.67, "r²SCAN": 0.62, "PBEsol": 0.57, "LDA": 0.71, "HSE06": 0.67}, "no_value": {"r²SCAN+rVV10": "It's unstable against some strain, so nothing that rests on its stiffness is given."}, "what_explains_them_in_r²SCAN+rVV10": {"volume_per_cation_site_A3": 33.37, "density_g_per_cm3": 10.339, "by_element": {"Ho": {"coordination": 7.8, "bond_A": 2.334, "bader_charge_e": 2.23, "mean_born_charge_e": 3.97, "shift_against_O_pm_per_MV_per_cm": 0.85}, "Hf": {"coordination": 6.7, "bond_A": 2.135, "bader_charge_e": 2.73, "mean_born_charge_e": 5.2, "shift_against_O_pm_per_MV_per_cm": 1.01}, "O": {"coordination": 3.5, "bond_A": 2.154, "bader_charge_e": -1.38, "mean_born_charge_e": -2.6}}, "largest_shear_stress_that_the_held_shape_leaves_GPa": 0.5, "anions'_mean_tetragonal_shift_along_a_b_c_A": [0.08, 0.11, 0.15], "vacancies'_and_guest_anions'_sites": [{"what": "anion vacancy", "bonded_sites": ["Hf", "Hf", "Hf", "Hf"], "nearest_dopant_A": 4.2, "nearest_vacancy_A": 6.3}, {"what": "anion vacancy", "bonded_sites": ["Hf", "Hf", "Hf", "Hf"], "nearest_dopant_A": 4.2, "nearest_vacancy_A": 6.3}], "effective_polar_frequency_per_cm": 229, "ions'_part_of_the_permittivity_33": {"linear": 24.6, "between fields of ±1 MV/cm": 24.7}}}, "monoclinic (P2₁/c)": {"mean_static_permittivity": {"r²SCAN+rVV10": 17.1, "r²SCAN": 17.5, "PBEsol": 18.0, "LDA": 17.2, "HSE06": 16.8}, "static_permittivity's_principal_values": {"r²SCAN+rVV10": [14.8, 17.5, 19.0], "r²SCAN": [15.1, 17.9, 19.5], "PBEsol": [15.5, 18.4, 20.1], "LDA": [14.8, 17.5, 19.2], "HSE06": [14.8, 17.1, 18.6]}, "mean_optical_permittivity": {"r²SCAN+rVV10": 4.47, "r²SCAN": 4.44, "PBEsol": 4.82, "LDA": 4.85, "HSE06": 4.16}, "Hill_bulk_and_shear_moduli_GPa": {"r²SCAN+rVV10": [192, 93]}, "gap_eV": {"r²SCAN+rVV10": 4.17, "r²SCAN": 4.22, "PBEsol": 3.68, "LDA": 3.65, "HSE06": 5.31}, "lattice_constants_A": {"r²SCAN+rVV10": [5.297, 5.14, 5.198], "r²SCAN": [5.322, 5.161, 5.203], "PBEsol": [5.302, 5.145, 5.195], "LDA": [5.249, 5.098, 5.154], "HSE06": [5.329, 5.173, 5.2]}, "what_explains_them_in_r²SCAN+rVV10": {"angles_deg": [90.0, 90.0, 99.0], "volume_per_cation_site_A3": 34.95, "density_g_per_cm3": 9.872, "by_element": {"Ho": {"coordination": 6.6, "bond_A": 2.274, "bader_charge_e": 2.2, "mean_born_charge_e": 3.89, "shift_against_O_pm_per_MV_per_cm": 0.51}, "Hf": {"coordination": 6.5, "bond_A": 2.12, "bader_charge_e": 2.71, "mean_born_charge_e": 5.07, "shift_against_O_pm_per_MV_per_cm": 0.51}, "O": {"coordination": 3.4, "bond_A": 2.133, "bader_charge_e": -1.37, "mean_born_charge_e": -2.54}}, "largest_shear_stress_that_the_held_shape_leaves_GPa": 0.6, "vacancies'_and_guest_anions'_sites": [{"what": "anion vacancy", "bonded_sites": ["Hf", "Hf", "Ho"], "nearest_dopant_A": 2.1, "nearest_vacancy_A": 5.5}, {"what": "anion vacancy", "bonded_sites": ["Hf", "Hf", "Hf"], "nearest_dopant_A": 3.6, "nearest_vacancy_A": 5.5}], "effective_polar_frequency_per_cm": 335, "ions'_part_of_the_permittivity_33": {"linear": 13.0, "between fields of ±1 MV/cm": 13.0}}}}, "changes": {"from": "HfO2, stress-free", "the polar phase's mean static permittivity": {"r²SCAN+rVV10": 1.0, "r²SCAN": 0.6, "PBEsol": 1.2, "LDA": 1.5, "HSE06": 0.9, "methods_agree_on_the_sign": "yes"}, "the polar phase's e33, in C/m²": {"r²SCAN+rVV10": 0.67, "r²SCAN": 0.59, "PBEsol": 0.72, "LDA": 0.67, "HSE06": 0.68, "methods_agree_on_the_sign": "yes"}, "the polar phase's d33 with its plane clamped, in pm/V": {"r²SCAN+rVV10": 1.8, "r²SCAN": 1.47, "PBEsol": 2.07, "LDA": 1.8, "HSE06": 1.72, "methods_agree_on_the_sign": "yes"}, "the tetragonal phase's mean static permittivity": {"r²SCAN+rVV10": -46.9, "r²SCAN": -86.8, "PBEsol": -55.2, "LDA": -24.4, "HSE06": -45.8, "methods_agree_on_the_sign": "yes"}, "the monoclinic phase's mean static permittivity": {"r²SCAN+rVV10": -0.2, "r²SCAN": -0.1, "PBEsol": -0.2, "LDA": -0.3, "HSE06": -0.2, "methods_agree_on_the_sign": "too close to tell"}}, "r²SCAN+rVV10_structure_of_the_polar_phase": {"cell_A": [[10.489, 0.0, 0.0], [0.0, 10.112, 0.0], [0.0, 0.0, 10.214]], "fractional_positions": {"Ho": "0.9852 0.9963 0.0006; 0.7625 0.4826 0.7302; 0.4979 0.4877 0.5007; 0.5141 0.2556 0.2489", "Hf": "0.9834 0.9903 0.5060; 0.0152 0.7568 0.7543; 0.0185 0.7579 0.2489; 0.9799 0.4931 0.9969; 0.9919 0.4945 0.4940; 0.0173 0.2586 0.7514; 0.0203 0.2615 0.2500; 0.7647 0.9895 0.7502; 0.7642 0.9922 0.2599; 0.7402 0.7706 0.0182; 0.7352 0.7567 0.5005; 0.7685 0.4916 0.2485; 0.7346 0.2604 0.9993; 0.7594 0.2536 0.4839; 0.4810 0.9928 0.9990; 0.4765 0.9772 0.4824; 0.4966 0.7655 0.7452; 0.5121 0.7524 0.2426; 0.4826 0.4935 0.0071; 0.5091 0.2621 0.7682; 0.2610 0.9956 0.7499; 0.2613 0.9917 0.2477; 0.2322 0.7574 0.9989; 0.2288 0.7552 0.5029; 0.2690 0.4919 0.7511; 0.2671 0.4903 0.2532; 0.2312 0.2648 0.0061; 0.2382 0.2601 0.5036", "O": "0.8572 0.8505 0.8766; 0.8798 0.8489 0.6281; 0.8655 0.8586 0.3815; 0.8758 0.8544 0.1379; 0.9213 0.5968 0.8224; 0.8236 0.5852 0.5437; 0.9372 0.5905 0.3115; 0.8138 0.5942 0.0656; 0.8708 0.3464 0.8737; 0.8962 0.3536 0.6155; 0.8787 0.3594 0.3678; 0.8844 0.3609 0.1228; 0.9287 0.0902 0.8094; 0.8154 0.0860 0.5781; 0.9216 0.1035 0.3386; 0.8103 0.1043 0.0959; 0.6141 0.8624 0.8738; 0.6221 0.9063 0.6204; 0.6114 0.8739 0.3742; 0.6314 0.9039 0.1276; 0.6069 0.6440 0.6299; 0.6793 0.6529 0.3270; 0.5729 0.6622 0.0684; 0.6117 0.3988 0.8735; 0.6323 0.3257 0.6183; 0.6416 0.3871 0.3719; 0.6363 0.3992 0.1187; 0.6766 0.1493 0.8248; 0.6600 0.1259 0.3673; 0.5649 0.1616 0.0542; 0.3588 0.8612 0.8728; 0.3766 0.8577 0.6201; 0.3625 0.8478 0.3750; 0.3841 0.8565 0.1225; 0.4376 0.5977 0.8326; 0.3269 0.6037 0.5858; 0.4330 0.5889 0.3129; 0.3182 0.5964 0.0754; 0.3665 0.3601 0.8807; 0.3842 0.3520 0.6364; 0.3635 0.3565 0.3805; 0.3744 0.3617 0.1240; 0.4329 0.0859 0.8192; 0.3405 0.0997 0.5737; 0.4248 0.0750 0.3191; 0.3175 0.0920 0.0709; 0.1185 0.8899 0.8689; 0.1325 0.8958 0.6233; 0.1123 0.8958 0.3753; 0.1377 0.8864 0.1274; 0.1802 0.6548 0.8232; 0.0679 0.6591 0.5764; 0.1805 0.6562 0.3290; 0.0636 0.6623 0.0680; 0.1169 0.3956 0.8759; 0.1396 0.3968 0.6252; 0.1215 0.3924 0.3754; 0.1306 0.4038 0.1268; 0.1822 0.1595 0.8275; 0.0762 0.1544 0.5764; 0.1811 0.1570 0.3259; 0.0739 0.1690 0.0815"}}, "notes_on_the_results": {"doubts": ["In every method the tetragonal cell has distorted with the cell's own period, and only 57 to 71% of the Hf and Zr that could have eight bonds keep them. That can halve its permittivity.", "In r²SCAN+rVV10 the tetragonal cell would deform if it were wholly free, so its permittivity is only that of a held cell. The other methods weren't tested for that."]}, "run_times": ["one phase's search with PET-MAD, and its r²SCAN+rVV10 relaxations in our DFT code, 6 runs (94 atoms): 897 to 4,210 s each on 8 vCPUs (AMD EPYC, Intel Xeon).", "r²SCAN+rVV10 relaxations and responses to fields and strains, for 3 phases, in our DFT code (94 atoms): 7,222 s on 16 vCPUs (AMD EPYC).", "the phases relaxed again in r²SCAN, in our DFT code, with steps from PET-MAD (94 atoms): 233 s on 8 vCPUs (Intel Xeon).", "r²SCAN relaxations and responses to fields and strains, for 3 phases, in our DFT code (94 atoms): 1,973 s on 16 vCPUs (AMD EPYC).", "the phases relaxed again in PBEsol, in our DFT code, with steps from PET-MAD (94 atoms): 350 s on 8 vCPUs (Intel Xeon).", "PBEsol relaxations and responses to fields and strains, for 3 phases, in our DFT code (94 atoms): 1,844 s on 16 vCPUs (AMD EPYC).", "the phases relaxed again in LDA, in our DFT code, with steps from PET-MAD (94 atoms): 404 s on 8 vCPUs (Intel Xeon).", "LDA relaxations and responses to fields and strains, for 3 phases, in our DFT code (94 atoms): 1,616 s on 16 vCPUs (Intel Xeon).", "HSE06 relaxations and responses to fields and strains, for 3 phases, in our DFT code (94 atoms): 544 s on one H100."]}